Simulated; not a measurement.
{"material": "amorphous Si₇₉Al₂₁ oxynitride with 70% N", "family": "silicate glasses and oxynitrides", "design": {"base": "Si", "second": "Al", "second_percent": 21, "third": null, "third_percent": 0, "fourth": null, "fourth_percent": 0, "nitrogen": 70}, "nominal_atomic_percent": {"Al": 8.74, "N": 40.88, "O": 17.52, "Si": 32.87}, "method": "One cell of this glass, which learned potentials quenched from the melt and DFT then relaxed. One cell's values scatter about the glass's. Springs kept the hot anions from pairing. So fast a quench leaves more disorder than a real glass has, and the composition may really crystallise or unmix. VASP then calculated the cells in r²SCAN+rVV10 at one k-point, without spin. A learned potential proposes how the ions follow a strain or a field, and directions in which it slides are pinned. That can leave one cell's modulus a fifth too high. The moduli are Voigt's averages, an upper bound. Neighbours are counted within 1.32 times the cation's usual distance to its three nearest anions, and their means are over the cations. The mean bond length averages each kind of bond's median. The formation energy is from the elements' crystals and molecules, with no correction. The electrons' responses are plain r²SCAN's. The spectrum is of independent electrons on a finer mesh, with the empty bands raised by HSE06's shift. Tauc's line is fitted where α is 30,000 to 200,000 per cm, and no gap is given where it ends well below the cells' lowest transitions. The index is at 633 nm, from ε∞ in a finite field, with that spectrum's dispersion.", "check_against_measurements": {"summary": "Against measurements on dense films and bulk glasses of oxides and oxynitrides, this method's mean error, and its root-mean-square error in a change, were: density 1% low and 5% (45 cases); Young's modulus 18% low and 21% (29 cases); index 1% high and 3% (34 cases); dielectric constant κ 3% low and 37% (76 cases); Tauc gap 13% low and 23% (31 cases, and 1 with no value). Over amorphous materials of all sorts, they were 1% high and 2% for 50 bond lengths, and 1% high and 13% for 53 coordination numbers. No formation energy or thermal conductivity was compared.", "properties": {"density": {"bar": "met", "least_change_taken_as_resolved": "12%"}, "Young's modulus": {"bar": "missed, with an error in a change of 21% (23% among films), against a bar of 11% and 64% for predicting no change", "least_change_taken_as_resolved": "26%"}, "refractive index": {"bar": "missed, with an error in a change of 4.1% among films, against a bar of 3.5% and 19% for predicting no change", "least_change_taken_as_resolved": "7%"}, "dielectric constant κ": {"bar": "missed, with an error in a change of 37% (45% among films), against a bar of 15% and 90% for predicting no change", "least_change_taken_as_resolved": "45%"}, "Tauc gap": {"bar": "missed, with an error in a change of 23%, against a bar of 9% and 39% for predicting no change", "least_change_taken_as_resolved": "26%"}, "mean bond length": {"bar": "missed, with an error in a change of 2.7% among films, against a bar of 2% and 22% for predicting no change", "least_change_taken_as_resolved": "4%"}, "mean coordination number": {"bar": "missed, with an error in a change of 13% (15% among films), against a bar of 10% and 69% for predicting no change", "least_change_taken_as_resolved": "17%"}}}, "atoms_in_the_cell": {"Al": 9, "N": 41, "O": 18, "Si": 33}, "density_g_per_cm3": 2.941, "youngs_modulus_gpa": 194.679, "mean_coordination": 4.048, "mean_bond_length_angstrom": 1.746, "formation_energy_ev_per_atom": -1.639, "bulk_modulus_gpa": 141.691, "shear_modulus_gpa": 76.585, "failures": [], "structure_from_the_learned_potential": {"cubic_cell_side_angstrom": 10.485, "positions_angstrom": {"Al": [[4.681, 2.514, 1.713], [3.727, 9.819, 4.886], [4.609, 6.738, 5.613], [1.655, 6.669, 3.809], [9.559, 6.474, 10.455], [3.31, 9.423, 10.151], [1.324, 5.644, 9.18], [6.841, 10.392, 2.824], [8.052, 2.796, 3.557]], "N": [[3.885, 8.336, 8.639], [8.561, 9.477, 7.672], [2.985, 6.363, 4.956], [5.564, 2.449, 7.617], [6.376, 3.084, 4.882], [8.386, 4.477, 4.219], [2.109, 0.358, 9.859], [4.354, 6.96, 1.762], [7.817, 0.062, 1.203], [3.551, 9.385, 3.135], [7.823, 1.228, 6.575], [7.553, 2.877, 1.698], [0.579, 0.718, 7.497], [10.096, 1.845, 0.202], [9.482, 1.875, 2.84], [7.65, 8.855, 5.343], [10.042, 9.816, 9.846], [5.168, 1.752, 0.112], [4.982, 9.604, 0.678], [0.494, 8.484, 6.882], [6.938, 3.745, 9.617], [6.232, 8.676, 3.048], [7.429, 4.288, 6.886], [8.168, 6.015, 9.305], [7.151, 0.934, 9.37], [1.099, 0.304, 1.992], [1.054, 8.381, 3.693], [1.221, 5.624, 7.295], [1.332, 1.864, 4.546], [4.603, 0.906, 5.352], [2.897, 6.034, 9.995], [10.054, 10.359, 5.15], [5.473, 6.372, 9.754], [5.649, 10.272, 7.616], [2.243, 8.48, 0.963], [6.486, 7.643, 7.622], [1.37, 3.365, 2.611], [0.434, 4.621, 0.023], [0.174, 7.046, 9.15], [6.282, 6.323, 4.938], [3.878, 2.888, 3.369]], "O": [[9.402, 3.641, 8.582], [7.353, 8.544, 9.97], [1.436, 2.818, 8.899], [4.515, 8.514, 5.947], [9.241, 7.858, 1.034], [9.778, 5.333, 2.061], [6.979, 5.658, 1.308], [3.202, 1.231, 7.583], [5.153, 4.228, 1.142], [9.016, 6.817, 6.792], [0.282, 5.787, 4.377], [5.615, 1.284, 2.809], [2.569, 3.879, 5.585], [8.499, 7.078, 3.585], [3.957, 5.901, 7.282], [7.657, 0.744, 4.097], [1.826, 5.96, 2.051], [2.028, 10.046, 5.507]], "Si": [[7.089, 4.816, 5.236], [8.018, 4.528, 8.506], [7.975, 8.079, 6.824], [0.759, 4.649, 1.699], [0.631, 1.742, 2.944], [2.499, 5.385, 6.252], [7.109, 7.697, 4.144], [4.774, 8.653, 2.141], [0.655, 0.369, 0.275], [2.781, 6.888, 0.986], [8.684, 9.147, 0.271], [6.911, 7.12, 9.222], [4.017, 6.641, 8.876], [8.751, 1.684, 1.322], [9.346, 5.705, 3.624], [5.107, 8.715, 7.521], [5.386, 5.931, 0.919], [0.023, 3.168, 9.674], [0.086, 6.927, 7.484], [8.357, 0.001, 5.371], [5.088, 2.058, 4.229], [1.883, 1.293, 8.486], [6.145, 0.277, 0.175], [6.89, 4.077, 0.797], [1.937, 9.307, 2.475], [10.245, 9.703, 8.061], [6.881, 2.685, 6.521], [2.372, 3.176, 4.1], [6.092, 2.327, 9.27], [4.701, 1.102, 7.034], [0.865, 0.815, 5.782], [7.342, 0.202, 7.876], [0.664, 9.005, 5.225]]}}, "structure_relaxed_by_dft": {"cubic_cell_side_angstrom": 10.469, "positions_angstrom": {"Al": [[4.664, 2.516, 1.702], [3.727, 9.797, 4.874], [4.606, 6.727, 5.599], [1.653, 6.651, 3.802], [9.546, 6.459, 10.453], [3.311, 9.409, 10.131], [1.317, 5.65, 9.16], [6.83, 10.381, 2.826], [8.03, 2.78, 3.564]], "N": [[3.864, 8.326, 8.62], [8.553, 9.46, 7.659], [2.979, 6.35, 4.95], [5.555, 2.45, 7.598], [6.367, 3.08, 4.871], [8.375, 4.468, 4.203], [2.109, 0.354, 9.845], [4.34, 6.95, 1.769], [7.807, 0.059, 1.206], [3.541, 9.367, 3.126], [7.82, 1.225, 6.572], [7.53, 2.868, 1.7], [0.591, 0.703, 7.488], [10.085, 1.851, 0.206], [9.471, 1.881, 2.844], [7.65, 8.843, 5.332], [10.02, 9.812, 9.837], [5.141, 1.742, 0.108], [4.978, 9.58, 0.667], [0.484, 8.451, 6.843], [6.916, 3.742, 9.599], [6.223, 8.665, 3.041], [7.423, 4.284, 6.871], [8.158, 6.002, 9.296], [7.139, 0.943, 9.368], [1.099, 0.308, 1.995], [1.041, 8.359, 3.67], [1.222, 5.61, 7.286], [1.335, 1.88, 4.556], [4.596, 0.903, 5.336], [2.891, 6.018, 9.982], [10.044, 10.352, 5.136], [5.459, 6.371, 9.749], [5.644, 10.26, 7.609], [2.232, 8.466, 0.955], [6.471, 7.628, 7.611], [1.369, 3.369, 2.619], [0.434, 4.62, 0.015], [0.163, 7.051, 9.132], [6.273, 6.316, 4.922], [3.883, 2.906, 3.362]], "O": [[9.383, 3.621, 8.567], [7.349, 8.531, 9.953], [1.444, 2.81, 8.888], [4.512, 8.504, 5.934], [9.227, 7.844, 1.046], [9.764, 5.337, 2.039], [6.958, 5.647, 1.326], [3.196, 1.229, 7.562], [5.124, 4.222, 1.127], [8.995, 6.79, 6.775], [0.283, 5.767, 4.365], [5.594, 1.273, 2.797], [2.601, 3.867, 5.595], [8.492, 7.071, 3.578], [3.958, 5.883, 7.272], [7.642, 0.754, 4.096], [1.821, 5.953, 2.046], [2.029, 10.022, 5.486]], "Si": [[7.085, 4.813, 5.224], [8.003, 4.52, 8.494], [7.96, 8.063, 6.813], [0.762, 4.64, 1.691], [0.632, 1.744, 2.952], [2.503, 5.376, 6.247], [7.101, 7.69, 4.135], [4.767, 8.643, 2.134], [0.655, 0.371, 0.281], [2.776, 6.875, 0.984], [8.673, 9.135, 0.28], [6.9, 7.106, 9.213], [4.008, 6.631, 8.863], [8.74, 1.686, 1.326], [9.33, 5.694, 3.609], [5.098, 8.704, 7.515], [5.366, 5.917, 0.926], [0.027, 3.164, 9.655], [0.08, 6.907, 7.464], [8.351, 0.005, 5.367], [5.082, 2.056, 4.218], [1.883, 1.287, 8.474], [6.136, 0.281, 0.182], [6.877, 4.07, 0.794], [1.929, 9.289, 2.467], [10.24, 9.667, 8.054], [6.88, 2.681, 6.51], [2.382, 3.181, 4.101], [6.067, 2.326, 9.254], [4.697, 1.102, 7.016], [0.872, 0.815, 5.777], [7.339, 0.204, 7.881], [0.655, 8.986, 5.197]]}}, "run_times": ["melt and quench on the learned potential PET-MAD-S 1.6, 6 runs (96 to 101 atoms): 3,191 to 3,354 s each on 4 vCPUs (Intel Xeon).", "r²SCAN+rVV10 relaxation in VASP, 6 runs (96 to 101 atoms): 212 to 327 s each on 16 vCPUs (AMD EPYC, Intel Xeon).", "r²SCAN response to a field in VASP, 4 runs (96 to 101 atoms): 388 to 827 s each on 16 vCPUs (AMD EPYC, Intel Xeon).", "r²SCAN+rVV10 force constants in VASP, 4 runs (96 to 101 atoms): 318 to 571 s each on 16 vCPUs (AMD EPYC, Intel Xeon).", "r²SCAN+rVV10 elastic constants in VASP, 6 runs (96 to 101 atoms): 555 to 867 s each on 16 vCPUs (AMD EPYC, Intel Xeon).", "HSE06 levels in VASP, 4 runs (96 to 101 atoms): 75 to 130 s each on 16 vCPUs (AMD EPYC, Intel Xeon).", "r²SCAN optical spectrum in VASP, 4 runs (96 to 101 atoms): 351 to 425 s each on 16 vCPUs (AMD EPYC, Intel Xeon)."]}